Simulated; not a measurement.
{"formula": "CsSrCl3", "space_group": "Pm-3m", "property": "large polarons", "method": {"name": "r²SCAN+rVV10, by Fröhlich's model and Feynman's solution of it, from the band masses, the Born charges and the vibrations at Γ, with the response to a field in r²SCAN", "program": "dft", "known_error": "In our tests on six simple semiconductors and halides, the electrons' coupling lay within 20% of the value that follows from measurements in five (listed by Devreese, arXiv:cond-mat/0004497) and was half of it in CuCl (whose measured phonon we took from memory), and holes, edges of d or f bands and compounds of Pb, Bi or Po weren't tested."}, "notes": ["Masses are in electron masses, at the polar phonons' energy from each band edge, and α is the Fröhlich coupling. The model leaves out short-range forces, which can trap a carrier whatever its α.", "The remaining notes are on the crystal's structure and ground state.", "The gap of a halide in r²SCAN+rVV10 is typically 25 to 35% too narrow, by our tests."], "caution": "Some of these results are doubtful; see the notes after them.", "structure": {"cell": {"a": 5.624}, "sites": [["Cs", "1a", 0, 0, 0], ["Sr", "1b", 0.5, 0.5, 0.5], ["Cl", "3c", 0, 0.5, 0.5]], "relaxed_in": "r²SCAN+rVV10", "starting_structure": "a calculated one from the Materials Cloud three-dimensional crystals database, as copied in the data set Massive Atomic Diversity"}, "values": {"electron_frohlich_coupling": null, "electron_polaron_binding_meV": null, "electron_polaron_mass_m_e": null, "hole_frohlich_coupling": null, "hole_polaron_binding_meV": null, "hole_polaron_mass_m_e": null, "mean_longitudinal_polar_phonon_meV": null}, "ground_state": {"method": "r²SCAN+rVV10", "program": "dft", "energy_above_hull_meV_per_atom": 36, "magnetic_order": "none"}, "notes_on_the_results": {"notes": ["A polar vibration is so soft that the coupling depends on small errors in the forces. The lowest polar one lies at 21 cm⁻¹, and its kinetic energy is 54% Cs and 40% Cl. Adding (2.5 meV)² to the square of each vibration's energy changes the coupling by more than our limit of 8%.", "ε∞ is 2.48 and ε₀ is too large to be sure of, and 1/ε∞ − 1/ε₀, as a mean over directions, is 0.371. The longitudinal polar modes that screen most lie between 6 and 36 meV. One mean stands for them only roughly. Of all this, only ε∞ counts as a value.", "Electrons, at Γ: the conductivity mass is 0.41, and α uses ⟨√m⟩² = 0.41. Summed over the polar modes, α is 7.97, and with a mean phonon of 14 meV the length √(ħ/2mω) is 26.0 Å. The polaron is bound by 131 meV, and its mass is 13. The polaron's binding and mass are unsure, since so strongly coupled a carrier may well trap itself and hop, which a large polaron's model doesn't describe. None of these numbers for the electrons counts as a value, since they rest on that soft vibration.", "Holes, at R: the conductivity mass is 2.5, and α uses ⟨√m⟩² = 2.9, over 3 bands. Summed over the polar modes, α is 21.18, and with a mean phonon of 14 meV the length √(ħ/2mω) is 9.8 Å. The polaron is bound by 683 meV, and its mass is 13000. The bands' mixing, which is left out, would make the polaron heavier. By direction and band, the masses run from about 1.4 to 30 or more, so one mass stands for them only roughly. The polaron's binding and mass are unsure, since so strongly coupled a carrier may well trap itself and hop, which a large polaron's model doesn't describe. None of these numbers for the holes counts as a value, since they rest on that soft vibration.", "The remaining notes are on the crystal's structure and ground state.", "Another structure of this formula, one from the Materials Project in space group Pnma, lies 17 meV per atom below the crystal."]}, "run_times": {"this_property": ["r²SCAN+rVV10 finite-difference Γ-point phonons with their ground state (5 atoms, 54 k-points): 20 s on 4 vCPUs (AMD EPYC).", "r²SCAN DFPT permittivity and Born charges with their ground state (5 atoms, 54 k-points, further k-points of its own for the field's response): 15 s on 4 vCPUs (AMD EPYC).", "r²SCAN+rVV10 single point with band energies, 2 runs (5 atoms, 54 k-points, bands at 49 k-points): 10 s each on 4 vCPUs (AMD EPYC).", "Together these used 3.7 vCPU-minutes."]}}